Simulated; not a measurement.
{"series": "Ions by the loss of H from SiHₙ(OH), in the gas", "what_changes": "the number of H ligands, n", "about": "These values are gathered from the members' own records, and the series may have further members that aren't given here. A pair of members is compared in the methods that have both. The methods disagree on it if two put it in opposite orders, each by more than any stated margin, and it's otherwise too close to tell if one is within that margin. Signs are counted likewise. A percentage is null where the mean size is within the margin. Agreement between methods doesn't show that they're right.", "quantities": [{"quantity": "the threshold at 0 K of dissociative attachment, with the electron on what is lost, in eV", "methods_and_checks": ["A threshold is the least energy that an electron has to bring for the parts at rest, with no barrier or resonance calculated, and a negative one means that the step gives out energy. Single points in PySCF, in a triple-zeta basis with diffuse functions (quadruple zeta for CCSD(T)), on ωB97X-D3(BJ) structures, with a shared spin–orbit shift and, unless the value is vertical, zero-point energy. A member may never have been made. Each ion has the lowest form that any start reached. Other isomers weren't searched for, and may lie lower. Thresholds of attachment aren't checked against measurements."], "members": [{"member": "e⁻ + SiH(OH) → Si(OH) + H⁻", "ωB97M-V": 2.41, "PBE0-D3(BJ)": 2.39, "r²SCAN-D4": 2.33, "B2GP-PLYP-D3(BJ)": 2.54, "CCSD(T)": 2.43}, {"member": "e⁻ + SiH2(OH) → SiH(OH) + H⁻", "ωB97M-V": 1.46, "PBE0-D3(BJ)": 1.86, "r²SCAN-D4": 1.93, "B2GP-PLYP-D3(BJ)": 1.86, "CCSD(T)": 1.62}, {"member": "e⁻ + SiH3(OH) → SiH2(OH) + H⁻", "ωB97M-V": 3.19, "PBE0-D3(BJ)": 3.14, "r²SCAN-D4": 3.05, "B2GP-PLYP-D3(BJ)": 3.34, "CCSD(T)": 3.22}], "agreement": {"margin": 0.05, "all methods": {"on_each_member's_sign": {"agree": 3, "disagree": 0}, "on_each_pair's_order": {"agree": 3, "disagree": 0}}, "PBE0-D3(BJ) against ωB97M-V": {"on_each_member's_sign": {"agree": 3, "disagree": 0}, "on_each_pair's_order": {"agree": 3, "disagree": 0}, "mean_difference": 0.11, "mean_absolute_difference_as_percent_of_the_mean_size": 6.7, "mean_absolute_difference_in_changes_between_members_as_percent_of_their_mean_size": 26.0}, "r²SCAN-D4 against ωB97M-V": {"on_each_member's_sign": {"agree": 3, "disagree": 0}, "on_each_pair's_order": {"agree": 3, "disagree": 0}, "mean_difference": 0.0833, "mean_absolute_difference_as_percent_of_the_mean_size": 9.8, "mean_absolute_difference_in_changes_between_members_as_percent_of_their_mean_size": 35.3}, "B2GP-PLYP-D3(BJ) against ωB97M-V": {"on_each_member's_sign": {"agree": 3, "disagree": 0}, "on_each_pair's_order": {"agree": 3, "disagree": 0}, "mean_difference": 0.227, "mean_absolute_difference_as_percent_of_the_mean_size": 9.6, "mean_absolute_difference_in_changes_between_members_as_percent_of_their_mean_size": 15.6}, "CCSD(T) against ωB97M-V": {"on_each_member's_sign": {"agree": 3, "disagree": 0}, "on_each_pair's_order": {"agree": 3, "disagree": 0}, "mean_difference": 0.07, "mean_absolute_difference_as_percent_of_the_mean_size": 3.0, "mean_absolute_difference_in_changes_between_members_as_percent_of_their_mean_size": 8.1}}}, {"quantity": "the threshold at 0 K of dissociative ionisation, in eV", "methods_and_checks": ["A threshold is the least energy that an electron has to bring for the parts at rest, with no barrier or resonance calculated, and a negative one means that the step gives out energy. Single points in PySCF, in a triple-zeta basis with diffuse functions (quadruple zeta for CCSD(T)), on ωB97X-D3(BJ) structures, with a shared spin–orbit shift and, unless the value is vertical, zero-point energy. A member may never have been made. Each ion has the lowest form that any start reached. Other isomers weren't searched for, and may lie lower. The check that follows covers only the members that are marked as within it. On 16 measured thresholds of dissociative ionisation (of halomethanes, three hydrides and three carbonyls), ωB97M-V is off by a mean of 0.25 eV (2.1%), which passes the limit of 3% that was set beforehand, as do its trends."], "members": [{"member": "e⁻ + SiH(OH) → Si(OH)⁺ + H + 2 e⁻", "ωB97M-V": 9.6, "PBE0-D3(BJ)": 9.75, "r²SCAN-D4": 9.82, "B2GP-PLYP-D3(BJ)": 9.63, "CCSD(T)": 9.78}, {"member": "e⁻ + SiH2(OH) → SiH(OH)⁺ + H + 2 e⁻", "ωB97M-V": 10.93, "PBE0-D3(BJ)": 11.03, "r²SCAN-D4": 11.08, "B2GP-PLYP-D3(BJ)": 10.96, "CCSD(T)": 11.11}, {"member": "e⁻ + SiH3(OH) → SiH2(OH)⁺ + H + 2 e⁻", "ωB97M-V": 11.12, "PBE0-D3(BJ)": 11.13, "r²SCAN-D4": 11.2, "B2GP-PLYP-D3(BJ)": 11.08, "CCSD(T)": 11.22}], "agreement": {"margin": 0.05, "all methods": {"on_each_member's_sign": {"agree": 3, "disagree": 0}, "on_each_pair's_order": {"agree": 3, "disagree": 0}}, "PBE0-D3(BJ) against ωB97M-V": {"on_each_member's_sign": {"agree": 3, "disagree": 0}, "on_each_pair's_order": {"agree": 3, "disagree": 0}, "mean_difference": 0.0867, "mean_absolute_difference_as_percent_of_the_mean_size": 0.8, "mean_absolute_difference_in_changes_between_members_as_percent_of_their_mean_size": 9.2}, "r²SCAN-D4 against ωB97M-V": {"on_each_member's_sign": {"agree": 3, "disagree": 0}, "on_each_pair's_order": {"agree": 3, "disagree": 0}, "mean_difference": 0.15, "mean_absolute_difference_as_percent_of_the_mean_size": 1.4, "mean_absolute_difference_in_changes_between_members_as_percent_of_their_mean_size": 9.2}, "B2GP-PLYP-D3(BJ) against ωB97M-V": {"on_each_member's_sign": {"agree": 3, "disagree": 0}, "on_each_pair's_order": {"agree": 3, "disagree": 0}, "mean_difference": 0.00667, "mean_absolute_difference_as_percent_of_the_mean_size": 0.3, "mean_absolute_difference_in_changes_between_members_as_percent_of_their_mean_size": 4.6}, "CCSD(T) against ωB97M-V": {"on_each_member's_sign": {"agree": 3, "disagree": 0}, "on_each_pair's_order": {"agree": 3, "disagree": 0}, "mean_difference": 0.153, "mean_absolute_difference_as_percent_of_the_mean_size": 1.5, "mean_absolute_difference_in_changes_between_members_as_percent_of_their_mean_size": 5.3}}}, {"quantity": "the threshold at 0 K of dissociative attachment, with the electron on what remains, in eV", "methods_and_checks": ["A threshold is the least energy that an electron has to bring for the parts at rest, with no barrier or resonance calculated, and a negative one means that the step gives out energy. Single points in PySCF, in a triple-zeta basis with diffuse functions (quadruple zeta for CCSD(T)), on ωB97X-D3(BJ) structures, with a shared spin–orbit shift and, unless the value is vertical, zero-point energy. A member may never have been made. Each ion has the lowest form that any start reached. Other isomers weren't searched for, and may lie lower. Thresholds of attachment aren't checked against measurements."], "members": [{"member": "e⁻ + SiH(OH) → Si(OH)⁻ + H", "ωB97M-V": 2.86, "PBE0-D3(BJ)": 2.47, "r²SCAN-D4": 2.42, "B2GP-PLYP-D3(BJ)": 2.71, "CCSD(T)": 2.74}, {"member": "e⁻ + SiH2(OH) → SiH(OH)⁻ + H", "ωB97M-V": 2.0, "PBE0-D3(BJ)": 1.98, "r²SCAN-D4": 2.05, "B2GP-PLYP-D3(BJ)": 2.09, "CCSD(T)": 2.04}, {"member": "e⁻ + SiH3(OH) → SiH2(OH)⁻ + H", "ωB97M-V": 2.71, "PBE0-D3(BJ)": 2.65, "r²SCAN-D4": 2.73, "B2GP-PLYP-D3(BJ)": 2.81, "CCSD(T)": 2.78}], "agreement": {"margin": 0.05, "all methods": {"on_each_member's_sign": {"agree": 3, "disagree": 0}, "on_each_pair's_order": {"agree": 2, "disagree": 1}}, "PBE0-D3(BJ) against ωB97M-V": {"on_each_member's_sign": {"agree": 3, "disagree": 0}, "on_each_pair's_order": {"agree": 2, "disagree": 1}, "mean_difference": -0.157, "mean_absolute_difference_as_percent_of_the_mean_size": 6.2, "mean_absolute_difference_in_changes_between_members_as_percent_of_their_mean_size": 43.0}, "r²SCAN-D4 against ωB97M-V": {"on_each_member's_sign": {"agree": 3, "disagree": 0}, "on_each_pair's_order": {"agree": 2, "disagree": 1}, "mean_difference": -0.123, "mean_absolute_difference_as_percent_of_the_mean_size": 6.7, "mean_absolute_difference_in_changes_between_members_as_percent_of_their_mean_size": 57.0}, "B2GP-PLYP-D3(BJ) against ωB97M-V": {"on_each_member's_sign": {"agree": 3, "disagree": 0}, "on_each_pair's_order": {"agree": 2, "disagree": 1}, "mean_difference": 0.0133, "mean_absolute_difference_as_percent_of_the_mean_size": 4.5, "mean_absolute_difference_in_changes_between_members_as_percent_of_their_mean_size": 29.1}, "CCSD(T) against ωB97M-V": {"on_each_member's_sign": {"agree": 3, "disagree": 0}, "on_each_pair's_order": {"agree": 2, "disagree": 0, "too_close_to_tell": 1}, "mean_difference": -0.00333, "mean_absolute_difference_as_percent_of_the_mean_size": 3.0, "mean_absolute_difference_in_changes_between_members_as_percent_of_their_mean_size": 22.1}}}]}